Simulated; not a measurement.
{"formula": "C15H18N2O4S", "space_group": "P-1", "property": "band gap", "method": {"name": "HSE06, without phonons or spin–orbit coupling, but for the values that name the coupling", "program": "dft", "known_error": ""}, "notes": ["Coordinates of k are in the reciprocal axes of the conventional cell."], "structure": {"cell": {"a": 8.088, "b": 9.72, "c": 10.288, "alpha": 94.61, "beta": 108.71, "gamma": 107.03}, "sites": [["C", "2i", 0.0085, 0.1233, 0.1744], ["C", "2i", 0.0159, 0.0864, 0.7094], ["C", "2i", 0.1787, 0.99, 0.9056], ["C", "2i", 0.1898, 0.1243, 0.839], ["C", "2i", 0.2273, 0.6383, 0.1483], ["C", "2i", 0.2291, 0.6288, 0.7217], ["C", "2i", 0.2375, 0.642, 0.859], ["C", "2i", 0.2464, 0.5062, 0.6553], ["C", "2i", 0.253, 0.6158, 0.2955], ["C", "2i", 0.2546, 0.5287, 0.932], ["C", "2i", 0.2612, 0.3994, 0.8628], ["C", "2i", 0.2622, 0.393, 0.7265], ["C", "2i", 0.2687, 0.2721, 0.9303], ["C", "2i", 0.3162, 0.0357, 0.8362], ["C", "2i", 0.4164, 0.0934, 0.3216], ["H", "2i", -0.0091, 0.7648, 0.8057], ["H", "2i", 0.0413, 0.1112, 0.6148], ["H", "2i", 0.0736, 0.8558, 0.27], ["H", "2i", 0.1013, 0.1224, 0.1171], ["H", "2i", 0.1209, 0.5982, 0.3103], ["H", "2i", 0.2304, 1.004, 0.0183], ["H", "2i", 0.3533, 0.7168, 0.3662], ["H", "2i", 0.2115, 0.7173, 0.6669], ["H", "2i", 0.2339, 0.7401, 0.9127], ["H", "2i", 0.2493, 0.4981, 0.5505], ["H", "2i", 0.2795, 0.2983, 0.6768], ["H", "2i", 0.2905, 0.977, 0.7339], ["H", "2i", 0.3039, 0.4589, 0.1165], ["H", "2i", 0.3021, 0.525, 0.3222], ["H", "2i", 0.3566, 0.9751, 0.2829], ["H", "2i", 0.4189, 0.1538, 0.237], ["H", "2i", 0.4607, 0.0864, 0.9035], ["H", "2i", 0.4446, 0.8807, 0.6012], ["O", "2i", 0.1772, 0.739, 0.1044], ["O", "2i", 0.3077, 0.0868, 0.534], ["O", "2i", 0.3304, 0.3061, 0.4226], ["O", "2i", 0.3356, 0.2851, 0.0583], ["N", "2i", 0.0672, 0.0747, 0.3091], ["N", "2i", 0.2649, 0.5389, 0.0704], ["S", "2i", 0.2849, 0.1498, 0.4097]], "relaxed_in": "r²SCAN+rVV10", "starting_structure": "a measured one from the Crystallography Open Database"}, "values": {"band_gap_eV": 3.79, "gap_type": "indirect", "valence_top_at": "zone-boundary point k = (−0.5, 0.5, 0.5)", "conduction_bottom_at": "Γ", "least_direct_gap_eV": 3.83, "least_direct_gap_at": "Γ", "band_gap_with_spin_orbit_eV": 3.79}, "ground_state": {"method": "r²SCAN+rVV10", "program": "dft", "energy_above_hull_meV_per_atom": 214, "band_gap_eV": 3.01, "magnetic_order": "none"}, "notes_on_the_results": {"notes": ["Spin–orbit coupling doesn't change the gap in r²SCAN on this structure, and so is taken not to change HSE06's.", "The remaining notes are on the crystal's structure and ground state.", "Its volume ends 7% smaller than in the measured structure from which it began. The calculation leaves out thermal and zero-point expansion."]}, "run_times": {"this_property": ["HSE06 single point with band energies (80 atoms, 12 k-points, bands at 8 k-points): 50 s on 32 vCPUs (Intel Xeon).", "r²SCAN single point, 2 runs (80 atoms): 16 s (18 k-points) and 40 s (60 k-points) on 16 vCPUs (Intel Xeon).", "r²SCAN single point with band energies, 2 runs (80 atoms, 18 k-points): 40 s (bands at 39 k-points) and 42 s (bands at 69 k-points) on 16 vCPUs (Intel Xeon).", "r²SCAN+SOC single point with band energies (80 atoms, 18 k-points, with a search for the band edges over many further k-points): 2.1 min on 16 vCPUs (Intel Xeon).", "Together these used 97 vCPU-minutes.", "Of these, the runs added for a study of the band edges with spin–orbit coupling (methods run: r²SCAN, r²SCAN+SOC) used 70 vCPU-minutes.", "A calculation may also rest on runs that weren't added for it."]}}